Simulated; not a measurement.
{"what": "The least recoil energy that knocks Rh off a surface, as in sputtering and in the ion step of plasma atomic layer etching", "surface": "bare Rh(111)", "kick": "It's given to the Rh atom, along the outward normal.", "series": "Other records change the material, its ending, the modifier, its coverage, the kicked atoms or the angle.", "method": "Born–Oppenheimer molecular dynamics in plane-wave PAW DFT, with r²SCAN in VASP, a cutoff of 400 eV and no dipole correction. It has a shifted 2×2 mesh, Gaussian smearing of 0.2 eV, whose free energy it follows, and the PAW file Rh.", "search": "The kicked atoms are given one common velocity, and the rest start still, at 0 K. Velocity Verlet moves them on VASP's forces, with no thermostat and a time step that keeps each move under about 0.1 Å. As bonds stretch, the electrons are solved again from spin-polarised starts, and a lower state is taken. A trial near the threshold then goes back to about where that state became the lower. The energy that it still gains is added to the outward motion of the kicked atoms and their ligands. A trial ends once the leading atom has turned back, or has come clear, with whatever it carries, by 2.5 Å more than the covalent radii's sum and at least 4 Å, or by 0.8 Å less once it's over the whole slab and pulled by under 0.2 eV/Å. One that does neither in 1.6 ps or 700 steps, or that nears the slab's next image, counts as not leaving. One that is clear counts as leaving if it has energy to spare. That is its kinetic energy along the normal, less the binding that remains and the numerical drift of the total energy, of which a hot molecule, or one with atoms that weren't kicked, is charged only its rise's share. The binding comes from the slab and the fragment calculated apart, each neutral and as it stands. Kicks are tried until one that takes it off and one that doesn't lie within 6%. That assumes that a stronger kick never does less, which can fail where the atom runs into others or can take them with it. Where that seemed likely, a weaker kick was tried too.", "limits": "This is one site and one direction, and counts only the first flight. What leaves is taken to be neutral, and the electrons stay in their lowest state that was found. Their total spin is free to change, which a real flight may be too quick for, and would then cost more. There are no vibrations, which would spread the threshold, and no spin–orbit coupling, which would lower it for a heavy open-shell atom. It isn't the ion energy at which sputtering begins, since an ion passes on only part of its energy, and that has to be turned outwards.", "check_against_measurements": "Three thresholds in r²SCAN were checked against electron-beam damage. A threshold's largest part is the energy to free an atom, which was checked by 24 elements' cohesive energies, without zero-point or spin–orbit terms. In r²SCAN those are a mean of 0.36 eV (6%) off, and the differences between elements 0.51 eV (25%), of which 94% have the right sign. The three thresholds meet the marks that were set beforehand, but those differences miss theirs, of 20%, so a comparison between elemental solids is rough. Rh's own cohesive energy is 5.50 eV, 4.4% under the measured one (Kittel, 2005).", "slab": "Rh₆₀, over 75 Å². The slab was cut from the bulk crystal, with 5 atomic layers. The lowest 2 are held at the bulk's places. Its lattice is r²SCAN+rVV10's, from our DFT code. Its free atoms were relaxed in r²SCAN in VASP, to a largest force of 0.03 eV/Å. The relaxation was local, and in this one cell, so it can miss a reconstruction of the real face.", "threshold_in_r²SCAN": {"eV": 7.18, "between_eV": [7.09, 7.48], "found": "where the spare energy vanishes, by interpolation", "the_Rh_leaves_just_above_it_as": "Rh", "ratio_to_the_frozen_removal_energy": 1.04}, "the_kicked_atoms": {"about": "In r²SCAN, before the kick. Bonds are judged by distance, up to 1.25 times the covalent radii's sum, but none is counted between a compound's cations, and only one for an H on a non-metal. Bader's charges scatter by about 0.1 e between like atoms.", "kicked_mass_Da": 102.9, "depth_of_the_Rh_under_the_highest_atom_Å": 0.0, "bonds_to_the_rest_Å": {"Rh–Rh": [2.65, 2.66, 2.66, 2.68, 2.68, 2.68, 2.68, 2.68, 2.68]}, "Bader_charges_e": {"the_kicked_Rh": -0.04, "mean_of_the_atoms_that_hold_it": {"Rh": -0.01}}}, "frozen_removal_energy": {"about": "The energy to take the kicked atoms far away with every atom frozen, theirs and the slab's, as single points on the r²SCAN structure. The slab and the free atoms are each neutral, and each the lowest that a few starting spins led to. The other methods start from r²SCAN's electronic states, and only rVV10 has long-range dispersion. Nothing relaxes, so it's more than a desorption energy.", "eV": {"r²SCAN": 6.88, "r²SCAN+rVV10": 7.29, "PBEsol": 8.3, "RPBE": 6.13}, "the_methods": "agree that it costs energy", "spread_eV": 2.16, "spread_%_of_r²SCAN's": 31.4, "moments_in_r²SCAN_μB": {"free Rh": 3, "the slab that is left": 0.0}}, "trials_in_r²SCAN": [{"kick_eV": 7.09, "outcome": "Rh comes clear, but would fall back", "after_fs": 405, "steps_calculated": 89, "highest_rise_Å": 4.59, "kinetic_energy_along_the_normal_eV": 0.01, "binding_that_remains_eV": 0.16, "spare_eV": -0.09, "gained_by_changes_of_spin_state_eV": 0.02, "drift_of_the_total_energy_%_of_the_kick": -0.9}, {"kick_eV": 7.48, "outcome": "Rh leaves", "after_fs": 242, "steps_calculated": 63, "highest_rise_Å": 4.54, "kinetic_energy_along_the_normal_eV": 0.42, "binding_that_remains_eV": 0.15, "spare_eV": 0.32, "gained_by_changes_of_spin_state_eV": 0.01, "drift_of_the_total_energy_%_of_the_kick": -0.7}, {"kick_eV": 9.935, "outcome": "Rh leaves", "after_fs": 152, "steps_calculated": 53, "highest_rise_Å": 4.69, "kinetic_energy_along_the_normal_eV": 2.88, "binding_that_remains_eV": 0.14, "spare_eV": 2.81, "gained_by_changes_of_spin_state_eV": 0.14, "drift_of_the_total_energy_%_of_the_kick": -0.8}], "the_slowest_flight_that_left": {"about": "In r²SCAN, after the kick of 7.48 eV. The rise, the kinetic energy and the pull are along the normal, for the centre of mass of the kicked atoms with any ligands that hung on them, less any that have broken away. Their moment is that within the PAW spheres, which hold only part of it.", "columns": ["fs", "rise_Å", "kinetic_energy_eV", "the_cell's_potential_energy_eV", "pull_back_eV_per_Å", "moment_μB"], "rows": [[15.0, 0.55, 6.81, 0.64, 1.76, 1.0], [30.61, 1.09, 5.78, 1.65, 2.12, 1.42], [44.8, 1.53, 4.75, 2.55, 2.41, 1.62], [64.11, 2.07, 3.43, 3.8, 2.42, 1.74], [83.07, 2.51, 2.45, 4.81, 2.0, 1.82], [110.9, 3.04, 1.51, 5.83, 1.55, 1.91], [145.73, 3.55, 0.87, 6.43, 0.9, 2.08], [187.73, 4.03, 0.57, 6.6, 0.4, 2.18], [241.73, 4.54, 0.42, 6.89, 0.2, 2.23]], "hardest_pull_eV_per_Å": 2.52, "at_a_rise_of_Å": 1.62, "as_Rh_comes_clear": {"angle_from_the_normal_deg": 0, "kinetic_energy_of_its_sideways_motion_eV": 0.0, "kinetic_energy_of_the_slab_eV": 0.12, "largest_move_of_an_atom_of_the_slab_Å": 0.13}}, "least_energy_of_a_particle_that_could_give_the_kick": {"about": "By the kinematics of one elastic head-on collision, from the r²SCAN threshold. They hold only for one direct hit from behind the atom, as by an electron that has crossed a thin foil, and aren't thresholds for a plasma's ions.", "an_ion_eV": {"He": 49.8, "Ne": 13.1, "Ar": 8.91, "Kr": 7.25, "Xe": 7.28}, "an_electron_keV": 267.0}, "tests_of_the_method": {"The frozen removal energy in r²SCAN on a shifted 4×4 mesh": {"eV": 6.88, "difference_eV": 0.0, "difference_%": 0.0}, "The frozen removal energy in r²SCAN with harder or semicore PAW files at 600 eV": {"eV": 6.82, "difference_eV": -0.06, "difference_%": -0.9}}, "structure": {"about": "In Å, with atoms counted from 0.", "cell": [[9.279, 0.0, 0.0], [-4.639, 8.036, 0.0], [0.0, 0.0, 22.7]], "symbols": ["Rh", "Rh", "Rh", "Rh", "Rh", "Rh", "Rh", "Rh", "Rh", "Rh", "Rh", "Rh", "Rh", "Rh", "Rh", "Rh", "Rh", "Rh", "Rh", "Rh", "Rh", "Rh", "Rh", "Rh", "Rh", "Rh", "Rh", "Rh", "Rh", "Rh", "Rh", "Rh", "Rh", "Rh", "Rh", "Rh", "Rh", "Rh", "Rh", "Rh", "Rh", "Rh", "Rh", "Rh", "Rh", "Rh", "Rh", "Rh", "Rh", "Rh", "Rh", "Rh", "Rh", "Rh", "Rh", "Rh", "Rh", "Rh", "Rh", "Rh"], "positions": [[-1.546, 2.678, 2.0], [-1.546, 5.357, 2.0], [-3.866, 6.696, 2.0], [0.773, 1.339, 2.0], [0.773, 4.018, 2.0], [3.093, 0.0, 2.0], [3.093, 2.678, 2.0], [3.093, 5.357, 2.0], [0.773, 6.696, 2.0], [5.413, 1.339, 2.0], [5.413, 4.018, 2.0], [7.732, 0.0, 2.0], [-0.773, 1.339, 4.187], [-0.773, 4.018, 4.187], [-3.093, 5.357, 4.187], [1.546, 0.0, 4.187], [1.546, 2.678, 4.187], [-0.773, 6.696, 4.187], [3.866, 1.339, 4.187], [3.866, 4.018, 4.187], [1.546, 5.357, 4.187], [6.186, 0.0, 4.187], [6.186, 2.678, 4.187], [3.866, 6.696, 4.187], [0.001, 0.002, 6.379], [0.001, 2.68, 6.379], [-2.319, 4.02, 6.379], [-2.319, 6.698, 6.379], [2.321, 1.341, 6.379], [0.001, 5.359, 6.379], [4.64, 0.002, 6.379], [4.64, 2.68, 6.379], [2.321, 4.019, 6.379], [2.321, 6.698, 6.379], [6.96, 1.341, 6.379], [4.64, 5.359, 6.379], [-3.862, 6.703, 8.577], [0.777, 1.346, 8.577], [-1.542, 2.685, 8.577], [-1.543, 5.363, 8.577], [3.097, 0.006, 8.578], [0.777, 4.024, 8.578], [0.777, 6.703, 8.577], [5.416, 1.346, 8.577], [3.097, 2.685, 8.578], [3.097, 5.364, 8.577], [7.736, 0.006, 8.577], [5.416, 4.024, 8.577], [-3.096, 5.352, 10.734], [1.544, -0.005, 10.735], [-0.776, 1.334, 10.734], [-0.776, 4.013, 10.735], [-0.776, 6.691, 10.735], [1.544, 2.673, 10.735], [1.544, 5.352, 10.735], [6.183, -0.005, 10.734], [3.864, 1.334, 10.735], [3.864, 4.013, 10.734], [3.863, 6.691, 10.734], [6.183, 2.673, 10.734]], "held_atoms": [0, 1, 2, 3, 4, 5, 6, 7, 8, 9, 10, 11, 12, 13, 14, 15, 16, 17, 18, 19, 20, 21, 22, 23], "kicked_atoms": [48], "direction_of_the_kick": [0, 0, 1], "moves_of_over_0.2_Å_by_the_end_of_the_trial_at_7.48_eV": {"Rh 48": [0.01, 0.01, 4.54]}}, "run_times": ["r²SCAN relaxation in VASP (60 atoms): 1,147 s on 32 vCPUs (Intel Xeon).", "single point in VASP (r²SCAN), 10 runs (59 to 60 atoms): 219 to 2,766 s each on 32 vCPUs (AMD EPYC, Intel Xeon).", "single points of a free atom or molecule in VASP, in several spin states (r²SCAN), 2 runs (1 atoms): 676 to 918 s each on 16 vCPUs (AMD EPYC).", "a leg of a r²SCAN trajectory in VASP, 14 runs (60 atoms): 2,159 to 9,721 s each on 32 vCPUs (AMD EPYC, Intel Xeon).", "single points in VASP (r²SCAN, r²SCAN+rVV10, PBEsol, RPBE), 2 runs (59 to 60 atoms): 304 to 310 s each on 32 vCPUs (AMD EPYC).", "single points of a free atom or molecule in VASP, in several spin states (r²SCAN, r²SCAN+rVV10, PBEsol, RPBE) (1 atoms): 575 s on 16 vCPUs (AMD EPYC).", "r²SCAN single point in VASP, with Bader's charges by critic2 (60 atoms): 401 s on 32 vCPUs (Intel Xeon)."]}